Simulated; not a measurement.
{"what": "the Hf 4f, Zr 3d and O 1s XPS lines at a defect", "defect": "a vacancy of O", "place": "4.4 Å from the electrode's outer plane at interface 1, in the orthorhombic Hf₀.₅Zr₀.₅O₂", "stack": "orthorhombic Hf₀.₅Zr₀.₅O₂ between TiN(111) electrodes", "model": "The clean cell has 356 atoms and an area of 160 Å², with sides of 15.2 and 10.5 Å. It repeats the electrode and the oxide with no vacuum, so it's a shorted capacitor with two interfaces, whose outer planes of metal are 17.9 Å apart. The electrode is 7 atomic planes of rock-salt TiN(111), ending in Ti. It's strained by +1.6% and +1.3% in the plane, to fit the oxide, which has r²SCAN's lattice. The oxide has its exact formula, with no further oxygen for the electrode. Its interior is polarised across the layers, from interface 2 towards interface 1, and its planes of Hf and Zr alternate. From interface 1 to 2, its planes of 12 cations have 12, 24, 24, 24, 24, 24 and 12 O atoms before, between and after them. The learned potential PET-MAD annealed its faces from 2200 K, with springs that kept the electrode whole and the layers from mixing. r²SCAN took the lowest of 3 such stacks, tried 28 local disturbances on it (none of the last round lowered it by over 0.06 eV), and relaxed its atoms and period. It is one model, and a real interface has many structures.", "method": "XPS binding energies by ΔSCF in VASP 6.6.1, with plane waves to 420 eV and PAW potentials, in the meta-GGA r²SCAN, the meta-GGA LAK and the GGA PBEsol, each self-consistent. A binding energy is the total energy with one core electron taken from one atom, less the ground state's, with the atoms held. The valence electrons relax about the hole. The hole is spherical and has no spin, and the other core electrons are frozen, so there are no multiplets, spin–orbit splittings, satellites or widths. The structures were relaxed beforehand in our DFT code's r²SCAN. The runs have the one k-point (¼, ¼, 0), 0.2 eV of Gaussian smearing and no spin. The electron goes to the Fermi level, so the cell stays neutral. The hole's periodic images are removed by this study's own model of a Gaussian charge between grounded plates, with the oxide's calculated optical permittivity. The metal's electrons screen the hole, partly on its own atom, whose gain is counted in the bands within about 1 eV of the Fermi level. Holes are made only in the metal and within about 5.5 Å of it, since in so small a cell a further one and its images can pull the oxide's conduction band down to the Fermi level. The defect has the lowest form that a search found near its site, from starts that were built by rule or proposed by learned potentials. It's named as it was built, and its bonds show what it became. Only a few of the added and near atoms have a hole. Most near ones were picked for a bond to an added atom or for the largest change of their potential in our DFT code, so they aren't typical. The Fermi level sets its charge. Its own images are removed by that model too, with the static permittivity and a charge that is fitted to the far atoms' levels. The PAW files are Hf_sv_GW, N, O, Ti_sv and Zr_sv. Where mixing didn't settle, a run went on by direct minimisation, and any error from FEXCP is that first try's.", "known_errors": "Against measurements, this study's HSE06 values (r²SCAN's at metals) were off on average by 0.32 eV (28.4%) in 55 shifts of atoms at interfaces or defects (with the right sign in 50 of the 51 of 0.3 eV or more), 0.33 eV (12.1%) in 16 shifts between layers (with the right sign in 16 of the 16 of 0.3 eV or more) and 0.42 eV (42% of a typical shift of 1 eV) in 38 lines counted from another element's or from a metal's Fermi level. Our marks are 25% with nine right signs in ten for each of the first two groups, and 0.5 eV for the third. By those, the first misses. Without GeO₂'s values, whose miss led us to change Ge's PAW file, the first group was 0.29 eV (26.6%) off, and the first misses. 49 more measured values have no calculated one. A measured peak's assignment to a bonding is itself often inferred, and some were measured on another shell, as Ga's and Ge's 3d. Of the shifts in the first two groups, O's 12 were 0.50 eV (32.1%) off. As a test of the frozen core, HSE06's shifts between gas molecules were set against all-electron ΔSCF in PySCF: Hf 4f was, on average over 3 shifts, 0.29 eV (21%) too large; Zr 3d was, in one shift, 0.09 eV (4%) too large; O 1s was, on average over 15 shifts, 0.02 eV (1%) off. The oxide's binding energies include this model's interface dipole, and are probably too high: against 18 measurements, such stacks' barriers for electrons in our DFT code's HSE06 were 0.8 eV off on average (25%) with oxidised interfaces and 1.3 eV (42%) with stoichiometric ones, mostly too low. In r²SCAN, in two stacks on Ru, a 4 × 4 mesh of k-points lowered the metal's line by 0.12 to 0.13 eV, which can be most of a metal atom's shift, and six of the oxide's by up to 0.06 eV (6% of a shift of 1 eV). In four stacks, twice the area moved eight of the oxide's lines by −0.07 to +0.12 eV. It raised most those whose hole draws part of an electron into the oxide, as happens where the barrier is low. ", "notes": ["No value is given where the hole and its periodic images pull an empty level of the oxide down to the Fermi level, and so draw electrons from the metal, which sudden photoemission need not do. That is so in r²SCAN, LAK and PBEsol for Hf196 in the clean stack, Hf192 in the clean stack, Hf189 in the clean stack, Zr302 in the clean stack, Zr298 in the clean stack, Zr308 in the clean stack, O173 in the clean stack, Hf198 in the clean stack, O175 in the clean stack, O185 in the clean stack, Hf198 with the defect, O175 with the defect and O185 with the defect.", "A hole within 3.5 Å of the metal can take much of an electron from it. Its value is then that of this well-screened state, which lies up to about 1 eV under the poorly screened one, may hold only part of the line's intensity, and doesn't count in a mean line. That is so in r²SCAN, LAK and PBEsol for Zr162 in the clean stack and Zr162 with the defect.", "With spin, our DFT code's r²SCAN gives some of the clean stack's atoms moments of up to 0.3 μB, which these runs lack."], "conventions": "A shift is positive where the binding energy is higher, and counts from a layer's mean line in the clean stack: Hf 4f, Zr 3d and O 1s from that of the orthorhombic Hf₀.₅Zr₀.₅O₂. A mean line is that of the layer's regular inner atoms, with their mean initial state and the mean screening of up to three of them. In the oxide they are those 3 to 5.5 Å from the metal, which screens them more than it would a thick film, and so unevenly that this zero is uncertain by a few tenths of an eV. A shift's initial-state part is that of the core's Kohn–Sham level in the ground state, and its final-state part is the rest, which comes from how the hole is screened. Each binding energy is calculated as a difference from the same line in a gas, and put on an absolute scale by the measured O 1s at 539.9 eV in H₂O (as given in Huang, J. Chem. Theory Comput., 20, 7990, 2024). A shift uses no measured value. Bader charges are our DFT code's, in r²SCAN, without the hole. Atoms keep their numbers in the clean stack. A depth counts from the plane that divides two layers, which an interface's own atoms can lie on either side of. Added atoms follow the last. A change is an atom's binding energy with the defect, less its own in the clean stack. Places in Å count from the defect's centre, with z across the layers.", "mean_lines_of_the_clean_stack": [{"line": "Hf 4f", "layer": "orthorhombic Hf₀.₅Zr₀.₅O₂", "inner_atoms": 12, "of_which_a_hole_counts_in_the_mean": 0, "shift_eV": "the zero", "standard_deviation_of_their_initial_state_shifts_in_PBEsol_eV": 0.25}, {"line": "Zr 3d", "layer": "orthorhombic Hf₀.₅Zr₀.₅O₂", "inner_atoms": 12, "of_which_a_hole_counts_in_the_mean": 0, "shift_eV": "the zero", "standard_deviation_of_their_initial_state_shifts_in_PBEsol_eV": 0.06}, {"line": "O 1s", "layer": "orthorhombic Hf₀.₅Zr₀.₅O₂", "inner_atoms": 48, "of_which_a_hole_counts_in_the_mean": 2, "shift_eV": "the zero", "O 1s binding energy from the Fermi level, eV": {"r²SCAN": 531.57, "LAK": 531.51, "PBEsol": 531.63}, "standard_deviation_of_their_initial_state_shifts_in_PBEsol_eV": 0.22, "part of the line that is screening by the other layers, in the continuum model, eV": -0.34}], "the_same_atoms_in_the_clean_stack": [{"atom": "Hf198", "place": "5.0 Å into the orthorhombic Hf₀.₅Zr₀.₅O₂ from the electrode's outer plane at interface 1", "bonds_angstrom": {"O186": 2.05, "O187": 2.079, "O221": 2.126, "O171": 2.168, "O212": 2.18, "O208": 2.187, "O176": 2.217}, "bader_charge": 2.72}, {"atom": "Zr162", "place": "2.7 Å into the orthorhombic Hf₀.₅Zr₀.₅O₂ from the electrode's outer plane at interface 1", "bonds_angstrom": {"O175": 2.08, "O186": 2.145, "O171": 2.185, "O185": 2.271, "O149": 2.689, "Ti138": 2.952, "Ti137": 3.455, "Ti121": 3.531}, "bader_charge": 1.71, "Zr 3d binding energy from the Fermi level, less that of gaseous ZrF₄ from the vacuum, eV": {"r²SCAN": -10.1, "LAK": -10.09, "PBEsol": -9.9}, "its_gain_of_electrons_with_the_hole_in_r²SCAN": 1.08}, {"atom": "O175", "place": "3.7 Å into the orthorhombic Hf₀.₅Zr₀.₅O₂ from the electrode's outer plane at interface 1", "bonds_angstrom": {"Zr162": 2.08, "Hf195": 2.114, "Zr157": 2.213, "Hf197": 2.222}, "bader_charge": -1.38}, {"atom": "O185", "place": "3.9 Å into the orthorhombic Hf₀.₅Zr₀.₅O₂ from the electrode's outer plane at interface 1", "bonds_angstrom": {"Hf197": 2.088, "Zr162": 2.271, "Zr161": 2.285, "Hf199": 2.303}, "bader_charge": -1.41}], "with_the_defect": [{"place": "4.4 Å into the orthorhombic Hf₀.₅Zr₀.₅O₂ from the electrode's outer plane at interface 1", "new_bonds_angstrom": {"Zr154–O177": 2.31, "Zr161–O188": 2.39}, "atoms_with_a_hole": [{"atom": "Hf198", "which": "2.0 Å from the defect's centre", "place": "5.1 Å into the orthorhombic Hf₀.₅Zr₀.₅O₂ from the electrode's outer plane at interface 1", "bonds_angstrom": {"O221": 2.111, "O171": 2.15, "O187": 2.238, "O212": 2.265, "O208": 2.283, "O176": 2.697, "Hf199": 3.157}, "bader_charge": 1.67}, {"atom": "Zr162", "which": "1.9 Å from the defect's centre", "place": "2.8 Å into the orthorhombic Hf₀.₅Zr₀.₅O₂ from the electrode's outer plane at interface 1", "bonds_angstrom": {"O171": 2.076, "O185": 2.149, "O175": 2.216, "O149": 2.353, "Ti137": 3.719}, "bader_charge": 1.53, "Zr 3d binding energy from the Fermi level, less that of gaseous ZrF₄ from the vacuum, eV": {"r²SCAN": -10.51, "LAK": -10.44, "PBEsol": -10.31}, "its_gain_of_electrons_with_the_hole_in_r²SCAN": 0.81, "change_eV": {"r²SCAN": -0.41, "LAK": -0.35, "PBEsol": -0.41}, "parts_of_PBEsol's_change_eV": {"initial_state": -0.62, "final_state": 0.21}}, {"atom": "O175", "which": "3.2 Å from the defect's centre", "place": "3.7 Å into the orthorhombic Hf₀.₅Zr₀.₅O₂ from the electrode's outer plane at interface 1", "bonds_angstrom": {"Hf195": 2.066, "Zr162": 2.216, "Zr157": 2.217, "Hf197": 2.257}, "bader_charge": -1.39}, {"atom": "O185", "which": "2.2 Å from the defect's centre", "place": "3.9 Å into the orthorhombic Hf₀.₅Zr₀.₅O₂ from the electrode's outer plane at interface 1", "bonds_angstrom": {"Hf197": 2.127, "Zr162": 2.149, "Hf199": 2.221, "Zr161": 2.242}, "bader_charge": -1.42}], "near_atoms_angstrom": {"Hf199": [1.34, -0.63, 0.69], "Zr162": [-0.85, -0.63, -1.63], "Hf198": [-0.83, 1.67, 0.68], "O185": [0.24, -2.12, -0.53], "O171": [-2.16, 0.67, -0.68], "O165": [2.69, 0.38, -0.66], "Zr163": [1.49, 1.79, -1.54], "O222": [0.65, -1.43, 2.47], "O221": [-0.18, 1.32, 2.66], "O149": [0.56, 0.62, -3.03], "O175": [-2.31, -2.04, -0.72], "O208": [-2.5, 0.64, 1.85], "O187": [0.23, 3.19, -0.56], "Zr234": [-1.08, -0.5, 3.08], "O201": [2.64, 0.43, 2.0], "O168": [2.67, -2.16, -0.29], "Hf195": [-3.32, -0.8, 0.59]}, "PBEsol's initial-state changes of the near atoms' lines, with no hole, eV": {"Hf199 4f": -0.15, "Zr162 3d": -0.62, "Hf198 4f": -0.53, "O185 1s": 0.05, "O171 1s": 0.1, "O165 1s": 0.26, "Zr163 3d": 0.36, "O222 1s": 0.05, "O221 1s": 0.14, "O149 1s": 0.19, "O175 1s": -0.38, "O208 1s": -0.17, "O187 1s": 0.29, "Zr234 3d": -0.52, "O201 1s": 0.15, "O168 1s": -0.05, "Hf195 4f": -0.14}}], "median minutes for one hole on 32 CPUs, with each functional starting from the last one's orbitals": {"PBEsol": 23.1, "r²SCAN": 20.8, "LAK": 26.8}, "run_times": ["single points of the ground state in VASP, in PBEsol, then r²SCAN, then LAK, 2 runs (355 to 356 atoms): 3,466 to 5,286 s each on 32 vCPUs (AMD EPYC).", "single points with a core hole in VASP, in PBEsol, then r²SCAN, then LAK, 17 runs (355 to 356 atoms): 2,724 to 8,240 s each on 32 vCPUs (AMD EPYC, Intel Xeon)."]}